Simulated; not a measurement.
{"reaction": "[FeCl(H₂O)₅]²⁺ + e⁻ ⇌ [FeCl(H₂O)₅]⁺", "what": "Reduction of Fe(III) with 1 × chloride, at a net charge of +2, to Fe(II), with no proton", "ligand": {"name": "chloride", "as_a_neutral_molecule": "HCl", "SMILES_without_its_movable_protons,_and_with_its_donors_numbered": "[Cl-:1]"}, "about": "An equilibrium in water at 25 °C and infinite dilution, of the sort that decides what wet etches, cleans and polishes dissolve and keep in solution. A complex here has one central atom, and is given in its lowest form found, with whatever number of bound waters that has. Ions and ligands are crossed to fill series, so many of these species would really precipitate, polymerise or react further, or form too slowly to be seen, and none of that is considered.", "series": ["Reduction of M(III) with 1 × chloride, at a net charge of +2, to M(II), with no proton", "Reduction of Fe(III) with 1 × L, at a net charge of +2, to Fe(II), with no proton", "Reduction of Fe(III) with n × chloride, at a net charge of +3 − n, to Fe(II), with no proton", "Reduction of Fe(III) with 1 × chloride, at a net charge of q, to Fe(II), with no proton"], "method": {"solvent": "There are two models of the water, both inside a continuum. The fuller one gives each solute 12 explicit outer waters, beyond any that are bound to its centre. The other has no outer waters. The continuum has no hydrogen bonds, and hydrates small or highly charged ions too weakly, so without outer waters a reaction that neutralises charge is often too favourable by many powers of ten.", "structures": "The learned potential OrbMol-v2, with a cheap continuum and corrections from DFT, searched the number of bound waters, the donors, the protons' places, the shape and the conformation. The lowest forms were then relaxed in B3LYP-D4 by PySCF, in C-PCM water with SMD's radii, with def2-SVP on H to F, def2-TZVP on heavier atoms (less the main groups' f functions), and diffuse functions on N, chalcogens and halogens. They were ranked by their free energy in ωB97M-V, the main method, less 8 kJ/mol for each bound water, which is our estimate of its gain from outer waters. The lowest was given outer waters, as were any close second and any likely form with one or two more bound waters, which may last only among outer ones. The lowest of those was then taken, by that method and the potential's vibrations, or by DFT's own where those were in doubt. It's used in every method. The model with no outer waters uses the form from which that cluster was begun, which needn't be its own lowest. Except under its clusters, a species is described below as it is with no outer waters.", "outer_waters": "The learned potential searched about 250 arrangements of the outer waters on that form, and B3LYP-D4 relaxed the whole of the likeliest cluster in which the solute keeps its protons and ligands. Its vibrations are from one-sided differences of DFT's forces, less the potential's estimate of their anharmonic error. A solute X has the chemical potential of X(H₂O)₁₂, less that of (H₂O)₁₂ at a twelfth of the liquid's concentration. One minimum so stands for the liquid's many arrangements. Bound waters may come off as it relaxes, which leaves more than 12 outer ones, and those further ones are subtracted at water's own chemical potential. The solute's conformation isn't searched again among the waters, so it may keep an inner hydrogen bond that they would really open. A free ligand, or an ion with only water's ligands, usually has the mean of two or three independent searches. Any CCSD(T) value with outer waters is ωB97M-V's, plus what CCSD(T) changes in the reaction without them, in which each proton is for this counted as H₃O⁺ less H₂O. There is none if a species has another form among the waters.", "free_energies": "All methods share the terms for nuclear motion: a rigid rotor with B3LYP-D4's unscaled harmonic vibrations, from differences of its forces, with Grimme's free-rotor entropy for modes under about 100 cm⁻¹. Small imaginary wavenumbers, which waters' nearly free turns often give, count as real. The terms include the spin's multiplicity and the symmetry number, which for a complex and its clusters is that of its donors on the nearest ideal polyhedron, halved if it's chiral and its ligand isn't. A linear complex has the whole molecule's, if that is larger. Other forms, conformers and orbital degeneracy aren't counted. Solutes are at 1 mol/L, and water is the pure liquid.", "stand_ins": "So it searched again, with a closed-shell element standing in for the centre, for the forms of [FeCl(H₂O)₅]²⁺. DFT relaxed both results with the real element, and the second was taken if it was clearly lower or a new form.", "energies": "Final energies are single points by PySCF, in the def2-TZVPD basis with density fitting, in SMD's continuum of water at 25 °C, with SMD18's radii for Br and I and at least 2 Å for each metal. Elements past Kr have def2's scalar-relativistic core potentials, and there is no other relativity, no spin–orbit coupling and no counterpoise correction. The second continuum is C-PCM, with 1.2 times the van der Waals radii (1.32 Å for H, and at least 2.4 Å for metals) and no surface tensions. The values in a vacuum are on the same structures. There most ions with two or more negative charges don't bind their last electrons, which only the basis holds in. Open shells are unrestricted. Several fillings of the centre's open shell were tried where its levels lie close.", "water": "With outer waters, a water molecule's chemical potential is the step from (H₂O)₁₂ to (H₂O)₁₃, by the means of about 16 searches of each. Without them, it's that of one molecule in the continuum, at 55.34 mol/L.", "protons": "With outer waters, the proton's chemical potential is calculated, as the step from (H₂O)₁₂ to H⁺(H₂O)₁₂. Without them it isn't calculated: its hydration free energy is −1112.5 kJ/mol, which Tissandier and colleagues derived from measurements (as given by Kelly, Cramer and Truhlar, J. Phys. Chem. B 111, 408).", "electrons": "The electron is at the standard hydrogen electrode, with H₂ gas at 1 bar calculated in the same method.", "properties": "Charges, spins and Wiberg's bond orders are of ωB97M-V's orbitals in SMD, in intrinsic atomic orbitals that are built on the free atoms' Hartree–Fock orbitals. The frontier levels are that calculation's too, where the lowest empty one is often a diffuse state, and the dipole is about the centre of mass.", "tests": "Of 464 species that were searched again with twice the starts, 13 came out over 14 kJ/mol lower with outer waters, which is 2.5 powers of ten in a constant, and 13 as much higher. The largest fall was 25 kJ/mol. Of 925 searches of outer waters on ions that had several, 1 ended over 25 kJ/mol above their middle one, or the lower of two. Such a stray is left out, but wouldn't be noticed in a complex with a ligand, which nearly always has only one. In 189 reactions with no outer waters, ωB97M-V/def2-QZVPPD was 2.9 kJ/mol from the main method on average (4.2% of their free energies' mean size). In 189 reactions with no outer waters, ωB97M-V by Psi4 was 0.9 kJ/mol from the main method on average (1.3% of their free energies' mean size).", "runs": "The runs below include those on rival forms, whose warnings needn't apply to the forms that are used."}, "results": [{"model": "with 12 outer waters", "equation": "[FeCl(H₂O)₅]²⁺ + e⁻ ⇌ [FeCl(H₂O)₅]⁺", "known_error": "Against 76 potentials that were measured, or follow from measured constants, ωB97M-V's values with 12 outer waters were 0.20 V off on average (34% of their mean size), with a mean error of +0.12. The other methods' average misses were: PBE0-D3(BJ) 0.19, r²SCAN-D4 0.31, CCSD(T) 0.08 (on 12). Between like-charged cases that differ only in the ion or the ligand, the 104 changes were off by 35% of their measured mean size, and 96% of the 83 of 0.2 V or more had the right sign. Within one oxidation state, the 46 changes were off by 14% of their measured mean size, and 100% of the 35 of 0.2 V or more had the right sign. The check of ωB97M-V, whose marks were 0.3 V, 50% and 85%, was passed. For the 13 with this case's charges, the mean error was +0.08, with a standard deviation of 0.17. For the 5 with this ion, the mean error was +0.23, with a standard deviation of 0.18. For the 6 with this ligand, the mean error was +0.02, with a standard deviation of 0.19.", "scatter": "Independent searches of one solute's outer waters scatter by about 6 kJ/mol, which here is a standard deviation of about 0.08 in the value.", "standard potential against the hydrogen electrode, in V": {"ωB97M-V": 0.95, "PBE0-D3(BJ)": 0.8, "r²SCAN-D4": 0.27}, "agreement": "The 3 methods agree in sign, and span 0.68, or 72% of ωB97M-V's value. They share the structures and the model of the water, whose errors aren't in that spread."}, {"model": "with no outer waters", "equation": "[FeCl(H₂O)₅]²⁺ + e⁻ ⇌ [FeCl(H₂O)₅]⁺", "known_error": "Against 76 potentials that were measured, or follow from measured constants, ωB97M-V's values with no outer waters were 0.47 V off on average (83% of their mean size), with a mean error of +0.43. The other methods' average misses were: PBE0-D3(BJ) 0.36, r²SCAN-D4 0.27, LC-ωPBE-D3(BJ) 0.44, CCSD(T) 0.29 (on 12). Between like-charged cases that differ only in the ion or the ligand, the 104 changes were off by 29% of their measured mean size, and 99% of the 83 of 0.2 V or more had the right sign. Within one oxidation state, the 46 changes were off by 18% of their measured mean size, and 100% of the 35 of 0.2 V or more had the right sign. The check of ωB97M-V, whose marks were 0.3 V, 50% and 85%, was missed. For the 13 with this case's charges, the mean error was +0.54, with a standard deviation of 0.17. For the 5 with this ion, the mean error was +0.36, with a standard deviation of 0.45. For the 6 with this ligand, the mean error was +0.51, with a standard deviation of 0.38.", "standard potential against the hydrogen electrode, in V": {"ωB97M-V": 1.57, "PBE0-D3(BJ)": 1.23, "r²SCAN-D4": 0.72, "LC-ωPBE-D3(BJ)": 1.53}, "agreement": "The 4 methods agree in sign, and span 0.85, or 54% of ωB97M-V's value. They share the structures and the model of the water, whose errors aren't in that spread.", "in_another_continuum": {"ωB97M-V in C-PCM": 1.97}}], "free_energy's_parts_kJ_per_mol, with H₂ as the reductant": {"ωB97M-V energy in a vacuum": 386.6, "ωB97M-V SMD solvation": 603.6, "the protons' cited hydration": -1112.5, "B3LYP-D4 nuclear motion, with spin and symmetry": -29.2, "total with no outer waters": -151.5, "ωB97M-V change to the model with outer waters": 60.1, "total with 12 outer waters": -91.4}, "species": [{"species": "[FeCl(H₂O)₅]²⁺", "spin": "sextet", "spins_tried": ["sextet"], "ωB97M-V_⟨S²⟩": 8.756, "coordination_number": 6, "shape": "octahedral", "opposite_each_other": ["Cl and H₂O", "H₂O and H₂O", "H₂O and H₂O"], "bonds_to_the_centre": [{"donor": "Cl", "B3LYP-D4_lengths_Å": [2.225], "ωB97M-V_bond_orders": [0.66]}, {"donor": "H₂O", "B3LYP-D4_lengths_Å": [2.075, 2.075, 2.08, 2.081, 2.118], "ωB97M-V_bond_orders": [0.23, 0.24, 0.23, 0.24, 0.19]}], "ωB97M-V_charges_e": {"Fe": 1.89, "Cl": -0.58, "H₂O, on average": 0.14}, "ωB97M-V_spin_on_the_centre": 4.32, "most_positive_proton": {"on": "O", "ωB97M-V_charge_e": 0.453, "B3LYP-D4_bond_length_Å": 0.973}, "ωB97M-V_levels_eV": {"highest filled": -11.366, "lowest empty": -2.36}, "ωB97M-V_dipole_D": 13.9, "ωB97M-V_SMD_solvation_energy_kJ_per_mol": -972.2, "B3LYP-D4_zero_point_energy_kJ_per_mol": 327.8, "symmetry_number": 4, "searched": {"relaxations by the learned potential": 396, "constitutions ranked by DFT": 11, "forms that DFT began to relax": 13}, "B3LYP-D4_harmonic_wavenumbers_cm⁻¹": "27 78 94 106 109 120 140 148 154 160 170 179 191 218 277 288 342 349 360 371 397 401 419 432 458 641 654 662 682 683 1572 1574 1588 1589 1594 3716 3717 3718 3721 3726 3792 3794 3795 3797 3800", "B3LYP-D4_atoms_Å": "Fe 0.000 0.000 0.000; Cl 0.525 -1.935 0.965; O -0.389 1.832 -0.990; O 0.699 1.192 1.547; O -0.980 -0.904 -1.590; O -1.875 0.250 0.866; O 1.791 0.152 -1.049; H -0.049 1.952 -1.894; H -1.314 2.132 -1.004; H 1.429 0.877 2.108; H 0.903 2.116 1.317; H -1.124 -0.362 -2.387; H -0.707 -1.787 -1.896; H -2.008 1.051 1.405; H -2.643 0.182 0.272; H 2.185 1.039 -1.130; H 2.520 -0.450 -0.818", "its_clusters_with_outer_waters": [{"hydrogen_bonds_given_to_the_outer_waters": 10, "hydrogen_bonds_taken_from_them": 1, "ωB97M-V_charge_on_them_e": 0.83, "B3LYP-D4_bonds_to_the_centre_Å": {"Cl": [2.292], "H₂O": [2.035, 2.04, 2.059, 2.067, 2.153]}, "ωB97M-V_chemical_potential_less_that_with_no_outer_waters_kJ_per_mol": -62.8}], "the_first_cluster's_B3LYP-D4_atoms_Å": "Fe 0.000 0.000 0.000; Cl 0.523 -1.976 1.037; O -0.325 1.887 -0.986; O 0.703 1.150 1.558; O -0.911 -0.840 -1.615; O -1.855 0.151 0.835; O 1.830 -0.019 -0.960; H -0.454 2.613 -0.321; H -1.075 1.947 -1.640; H 1.685 1.123 1.776; H 0.410 2.094 1.542; H -0.780 -0.502 -2.545; H -0.972 -1.835 -1.654; H -1.941 0.549 1.751; H -2.581 0.544 0.267; H 2.098 0.813 -1.423; H 2.631 -0.379 -0.485; O -0.409 3.577 1.088; H -1.287 3.735 1.514; H 0.046 4.432 1.059; O 6.345 -0.558 -0.952; H 6.784 0.270 -0.699; H 6.250 -0.499 -1.916; O -2.270 1.947 -2.831; H -2.407 2.773 -3.319; H -1.824 1.320 -3.453; O 3.980 -0.909 0.336; H 4.844 -0.794 -0.140; H 3.951 -1.833 0.629; O 1.603 1.209 -4.788; H 2.294 0.547 -4.942; H 1.852 1.648 -3.940; O -3.773 1.209 -0.657; H -4.458 0.562 -0.882; H -3.342 1.444 -1.512; O 3.252 0.976 2.182; H 3.752 1.787 2.001; H 3.612 0.303 1.553; O -2.870 3.747 2.269; H -3.077 4.477 2.875; H -3.613 3.714 1.644; O -0.753 0.106 -4.100; H 0.124 0.471 -4.405; H -1.060 -0.494 -4.797; O 2.043 2.306 -2.309; H 1.161 2.430 -1.889; H 2.581 3.072 -2.060; O -2.199 1.235 3.234; H -2.456 2.155 2.995; H -1.349 1.324 3.693; O -1.107 -3.498 -1.639; H -0.572 -3.818 -0.893; H -0.708 -3.909 -2.422"}, {"species": "[FeCl(H₂O)₅]⁺", "spin": "quintet", "spins_tried": ["quintet"], "ωB97M-V_⟨S²⟩": 6.006, "coordination_number": 6, "shape": "octahedral", "opposite_each_other": ["Cl and H₂O", "H₂O and H₂O", "H₂O and H₂O"], "bonds_to_the_centre": [{"donor": "Cl", "B3LYP-D4_lengths_Å": [2.354], "ωB97M-V_bond_orders": [0.35]}, {"donor": "H₂O", "B3LYP-D4_lengths_Å": [2.181, 2.194, 2.197, 2.209, 2.215], "ωB97M-V_bond_orders": [0.15, 0.14, 0.14, 0.13, 0.13]}], "ωB97M-V_charges_e": {"Fe": 1.39, "Cl": -0.78, "H₂O, on average": 0.08}, "ωB97M-V_spin_on_the_centre": 3.78, "most_positive_proton": {"on": "O", "ωB97M-V_charge_e": 0.431, "B3LYP-D4_bond_length_Å": 0.971}, "ωB97M-V_levels_eV": {"highest filled": -8.713, "lowest empty": 0.403}, "ωB97M-V_dipole_D": 12.77, "ωB97M-V_SMD_solvation_energy_kJ_per_mol": -368.6, "B3LYP-D4_zero_point_energy_kJ_per_mol": 319.7, "symmetry_number": 4, "searched": {"relaxations by the learned potential": 264, "constitutions ranked by DFT": 10, "forms that DFT began to relax": 7}, "other_forms": [{"form": "[FeCl(H₂O)₄]⁺", "spin": "quintet", "shape": "trigonal bipyramidal", "donors": {"Cl": 1, "H₂O": 4}, "free_energy_above_it_with_no_outer_waters_kJ_per_mol": {"ωB97M-V": 10.7, "PBE0-D3(BJ)": 6.6, "r²SCAN-D4": 9.2, "LC-ωPBE-D3(BJ)": 5.2}}], "B3LYP-D4_harmonic_wavenumbers_cm⁻¹": "41i 60 80 93 97 108 117 119 123 129 132 141 147 159 204 228 283 286 289 309 355 369 377 389 397 497 515 528 530 537 1572 1578 1580 1581 1583 3754 3754 3754 3755 3756 3829 3829 3830 3830 3831", "B3LYP-D4_atoms_Å": "Fe 0.000 0.000 0.000; Cl -0.494 1.736 1.511; O 0.340 -1.703 -1.366; O -2.006 -0.119 -0.889; O 2.105 -0.281 0.497; O -0.553 -1.593 1.437; O 0.677 1.269 -1.658; H -2.386 0.727 -1.176; H 0.007 1.490 -2.324; H -0.273 -1.726 -2.119; H -0.411 -2.490 1.092; H 2.748 -0.085 -0.204; H 1.065 2.118 -1.395; H 1.228 -1.749 -1.756; H 2.358 -1.152 0.843; H -2.676 -0.513 -0.308; H -0.077 -1.569 2.283", "its_clusters_with_outer_waters": [{"hydrogen_bonds_given_to_the_outer_waters": 10, "hydrogen_bonds_taken_from_them": 7, "ωB97M-V_charge_on_them_e": 0.32, "B3LYP-D4_bonds_to_the_centre_Å": {"Cl": [2.503], "H₂O": [2.151, 2.158, 2.19, 2.214, 2.238]}, "ωB97M-V_chemical_potential_less_that_with_no_outer_waters_kJ_per_mol": -9.8}], "the_first_cluster's_B3LYP-D4_atoms_Å": "Fe 0.000 0.000 0.000; Cl 0.104 1.453 2.036; O -0.150 -1.320 -1.801; O -2.088 0.436 -0.279; O 2.072 -0.600 0.059; O -0.499 -1.717 1.265; O 0.492 1.659 -1.381; H -2.303 1.400 -0.403; H -0.130 1.735 -2.149; H -0.934 -1.086 -2.354; H -0.478 -2.556 0.750; H 2.591 -0.082 -0.601; H 0.432 2.533 -0.928; H 0.640 -1.345 -2.395; H 2.230 -1.554 -0.185; H -2.624 0.088 0.475; H 0.082 -1.867 2.058; O 2.526 -3.102 -0.855; H 1.650 -3.530 -0.748; H 2.509 -2.745 -1.768; O 1.090 -2.090 3.420; H 1.807 -1.432 3.243; H 1.528 -2.954 3.412; O -2.478 -0.451 -2.868; H -2.644 -0.219 -1.929; H -3.249 -0.975 -3.191; O -2.503 3.028 -0.950; H -1.730 3.481 -0.550; H -2.212 2.835 -1.866; O -3.073 -0.896 1.873; H -3.734 -1.580 1.688; H -2.200 -1.345 1.782; O -1.391 1.971 -3.321; H -1.846 1.094 -3.373; H -1.214 2.250 -4.232; O 2.207 -1.509 -3.168; H 2.620 -0.642 -2.946; H 2.278 -1.609 -4.129; O 2.827 -0.080 2.681; H 2.127 0.596 2.772; H 2.744 -0.312 1.728; O -0.047 3.887 0.138; H 0.456 4.701 0.289; H 0.058 3.339 0.949; O -0.207 -3.722 -0.577; H -0.809 -4.416 -0.883; H -0.321 -2.953 -1.190; O -4.577 -1.902 -3.889; H -5.444 -1.631 -3.545; H -4.522 -2.849 -3.684; O 2.990 0.866 -2.065; H 3.687 1.530 -2.171; H 2.140 1.353 -1.935"}], "run_times": ["a search by a learned potential (OrbMol-v2, with a cheap continuum), with single points by B3LYP-D4 in C-PCM water in PySCF, 3 runs (3 to 20 atoms): 18 to 209 s each on 8 vCPUs (AMD EPYC).", "relaxation of the likeliest forms by B3LYP-D4 in C-PCM water, in PySCF, 4 runs (11 to 20 atoms): 273 to 930 s each on 8 vCPUs (AMD EPYC, Intel Xeon).", "a search by a learned potential (OrbMol-v2, with a cheap continuum), with single points and forces by B3LYP-D4 in C-PCM water in PySCF, 2 runs (20 atoms): 197 to 241 s each on 8 vCPUs (AMD EPYC).", "a search by a learned potential (OrbMol-v2, with a cheap continuum and a closed-shell stand-in for the centre), with single points and forces by B3LYP-D4 in C-PCM water in PySCF (17 atoms): 183 s on 8 vCPUs (AMD EPYC).", "relaxation of the likeliest forms by B3LYP-D4 in C-PCM water, in PySCF (3 atoms): 17 s on 4 vCPUs (AMD EPYC).", "vibrations by B3LYP-D4 in C-PCM water, in PySCF, 2 runs (2 to 3 atoms): 5 to 7 s each on 4 vCPUs (AMD EPYC).", "def2-TZVPD single points in PySCF, in four functionals in SMD water, and in ωB97M-V also in C-PCM and a vacuum, 10 runs (2 to 17 atoms): 5 to 557 s each on 4 vCPUs (AMD EPYC).", "vibrations by B3LYP-D4 in C-PCM water, in PySCF, 3 runs (14 to 17 atoms): 185 to 293 s each on 16 vCPUs (AMD EPYC, Intel Xeon).", "a search of outer waters by a learned potential (OrbMol-v2, with a cheap continuum), 2 runs (53 atoms): 666 to 1,121 s each on 32 vCPUs (AMD EPYC, Intel Xeon).", "relaxation with outer waters by B3LYP-D4 in C-PCM water, in PySCF, 2 runs (53 atoms): 1,158 to 2,698 s each on 16 vCPUs (Intel Xeon).", "vibrations with outer waters by B3LYP-D4 in C-PCM water, in PySCF, 6 runs (53 atoms): 1,266 to 3,134 s each on 32 vCPUs (AMD EPYC, Intel Xeon).", "def2-TZVPD single points in PySCF, in three functionals in SMD water, 2 runs (53 atoms): 1,363 to 1,419 s each on 16 vCPUs (AMD EPYC, Intel Xeon).", "relaxation by B3LYP-D4 in C-PCM water, in PySCF (2 atoms): 17 s on 4 vCPUs (AMD EPYC)."]}